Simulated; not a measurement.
{"formula": "LiTl3Mo2O8", "space_group": "P6_3mc", "property": "piezoelectric response", "method": {"name": "r²SCAN, from the Berry phases and stresses of strained cells, the Born charges and the vibrations at Γ, at 0 K", "program": "dft", "known_error": "In our tests of r²SCAN on three crystals like wurtzite, d₃₃ was 2 to 20% from the measured one, and a soft crystal's coefficients, or those whose electrons' and atoms' parts largely cancel, can be much further off."}, "notes": ["The coefficients are the independent ones of one domain, in Voigt's notation, with x along a and y in the plane of a and b. e is for a held strain, and d for a free crystal. Both change sign in the inverted crystal.", "The values leave out spin–orbit coupling.", "The remaining notes are on the crystal's structure and ground state.", "In a wide-gap oxide of Ti, V, Nb, Ta, Mo or W, the gap in r²SCAN is typically 0 to 15% below the measured edge of absorption, by our tests.", "With spin–orbit coupling a gap in r²SCAN is usually too narrow, so it needn't be nearer the real one than the gap without."], "caution": "Some of these results are doubtful; see the notes after them.", "structure": {"cell": {"a": 6.007, "c": 15.779}, "sites": [["Li", "2b", "1/3", "2/3", 0], ["Tl", "2a", 0, 0, 0.1021], ["Tl", "2a", 0, 0, 0.3575], ["Tl", "2b", "1/3", "2/3", 0.199], ["Mo", "2b", "1/3", "2/3", 0.5023], ["Mo", "2b", "1/3", "2/3", 0.7724], ["O", "2b", "1/3", "2/3", 0.391], ["O", "2b", "1/3", "2/3", 0.8824], ["O", "6c", 0.1711, 0.8289, 0.7366], ["O", "6c", 0.4932, 0.5068, 0.5421]], "relaxed_in": "r²SCAN", "starting_structure": "a measured one from the Crystallography Open Database"}, "values": {"largest_longitudinal_e_C_per_m2": 0.96, "largest_longitudinal_d_pC_per_N": 32.4, "largest_shear_d_pC_per_N": null, "size_of_hydrostatic_d_pC_per_N": 10.2, "largest_longitudinal_g_mV_m_per_N": 172, "largest_thickness_coupling_k2_percent": 11.9, "largest_shear_thickness_coupling_k2_percent": 7.7, "largest_clamped_film_e31f_C_per_m2": 0.8, "largest_harvesting_figure_GPa": 3.7, "e_C_per_m2": {"e15": -0.22, "e31": 0.31, "e33": -0.96}, "d_pC_per_N": null, "elastic_constants_GPa": {"C11": 61.6, "C12": 33.8, "C13": 23.2, "C33": 45.6, "C44": 4.4}}, "ground_state": {"method": "r²SCAN", "program": "dft", "energy_above_hull_meV_per_atom": 0, "magnetic_order": "none"}, "notes_on_the_results": {"notes": ["Strain coefficients, for a free crystal, as calculated but too unsure to count: d₁₅ = −49.7, d₃₁ = 11.1 and d₃₃ = −32.4 pC/N.", "The longitudinal e is largest in size along c, at −0.96 C/m². Of that, +0.10 comes from the electrons with the atoms held, and −1.06 from the atoms' shifts, to which the vibration at 35 cm⁻¹ (87% Tl, by kinetic energy) gives −0.66.", "A plate's most nearly longitudinal thickness vibration has a coupling k² of up to 11.9%, with the plate's normal along c. Along it, the static permittivity with the cell held is 17.0, and the stiffness against stretching is 46 GPa. A shear thickness vibration's k² is up to 7.7%, with the normal along any direction 45° from c. Its motion is along (x, y, z) = (−0.62, 0.00, 0.78) if the normal lies between x and z, with an e of 0.49 C/m² in size and a stiffness at zero field of 14.6 GPa. The static permittivity along that normal is 22.2.", "In a film that its substrate holds in the plane, the transverse coefficient e₃₁,f, which is the charge on its faces for a stretch in the plane, is up to 0.80 C/m² in size, with the film's normal along c. With that normal, e₃₁,f is +0.80 C/m² for any stretch in the plane. Of the +0.80, −0.07 comes from the electrons with the atoms held, and +0.87 from the atoms' shifts, to which the vibration at 35 cm⁻¹ (87% Tl, by kinetic energy) gives +0.59. The harvesting figure e₃₁,f²/ε is up to 3.7 GPa, with the normal along c, where the film's relative permittivity is 19.2.", "The strain coefficients d are too unsure to count one by one, since together they would change by more than a quarter with C₁₁, C₂₂, … C₆₆ each 1 GPa stiffer and the vibrations stiffer by their likely error. Most of that change comes from the vibrations, the lowest of which is at 7 cm⁻¹. So stiffened, the largest shear coefficient would be 26.3 pC/N. The largest longitudinal d is less sensitive, and is 32.4 pC/N in size, with the field along c. A plate's largest voltage coefficient g is less sensitive, and is 172 mV m/N in size, with the field along c. The hydrostatic coefficient, which is the polarisation that an equal pressure on all sides gives, is less sensitive, and is 10.2 pC/N in size. For a field along the polar axis, in whichever sense gives the larger result, the least of the three principal strain coefficients is −11.1 pC/N.", "Those oversensitive figures came out as follows: the largest shear coefficient 49.7 pC/N.", "The lowest vibration at Γ, at 7 cm⁻¹, is too near zero to tell whether the crystal would distort."]}, "run_times": {"this_property": ["r²SCAN DFPT Γ-point phonons, permittivity and Born charges with their ground state (28 atoms, 32 k-points, further k-points of its own for the field's response): 86 s on 16 vCPUs (AMD EPYC).", "r²SCAN single point with Berry-phase polarisation, 5 runs (28 atoms, 32 k-points): 17 to 35 s each on 4 vCPUs (AMD EPYC), summing to 2.0 min.", "Together these used 31 vCPU-minutes."]}}